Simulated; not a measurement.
{"formula": "FeCu3Al6", "space_group": "P3m1", "property": "electric field gradients and quadrupole couplings", "method": {"name": "r²SCAN", "program": "dft", "known_error": "In our tests on 74 crystals, none a known magnet or with a U, 83 quadrupole couplings lay typically 10% from the measured ones, but small ones can be far off, and in four salts with nearly degenerate d orbitals Fe's Mössbauer splittings were mostly 1.6 to 3 times too large."}, "notes": ["The gradients are those of the magnetic state, whose order, uneven filling of the orbitals or slight distortion can give a site a gradient or an asymmetry that the structure's symmetry forbids. An NQR line leaves out the hyperfine field of that order, which would split it.", "The remaining notes are on the crystal's structure and ground state.", "r²SCAN puts the magnetic metals Cr, Fe and Co too low in energy beside many of their compounds, so one that has been made can seem unstable, most of all where that element is among its competing phases.", "r²SCAN can give a metal moments that are too large, or that the real one lacks, and can choose the wrong order."], "caution": "Some of these results are doubtful; see the notes after them.", "values": {"sites": null}, "structure": {"cell": {"a": 4.082, "c": 9.948}, "sites": [["Fe", "1a", 0, 0, 0], ["Cu", "1a", 0, 0, 0.4963], ["Cu", "1b", "1/3", "2/3", 0.1493], ["Cu", "1b", "1/3", "2/3", 0.6449], ["Al", "1a", 0, 0, 0.2431], ["Al", "1a", 0, 0, 0.7578], ["Al", "1b", "1/3", "2/3", 0.3942], ["Al", "1b", "1/3", "2/3", 0.9002], ["Al", "1c", "2/3", "1/3", 0.0474], ["Al", "1c", "2/3", "1/3", 0.5745]], "relaxed_in": "r²SCAN", "starting_structure": "a calculated one, made by putting other elements into a structure from the Materials Project or the Crystallography Open Database and relaxing it with the learned potential PET-OMat"}, "ground_state": {"method": "r²SCAN", "program": "dft", "energy_above_hull_meV_per_atom": 19, "magnetic_order": "antiferromagnetic"}, "notes_on_the_results": {"notes": ["The gradients are for atoms at rest. Vzz is the tensor's principal value of largest size, in 10²¹ V/m², and η its asymmetry. C_Q is the size of eQVzz/h, for ⁶³Cu, which has spin 3/2 and Q = −220 mb (Stone, IAEA, INDC(NDS)-0833, 2021). A site's number counts its element's sites in the structure's order. None is given as a value, since a gradient at Cu didn't settle.", "The gradient at Cu1 didn't settle, since its Vzz of about −0.08 changes by 0.04 on a coarser mesh of k-points.", "At Cu2, Vzz = +0.22 at 54° to its shortest bond (to Al) and η = 0.75, so ⁶³Cu has C_Q = 1.18 MHz and its NQR line at 0.644 MHz.", "At Cu3, Vzz = −0.64 along c (towards a neighbouring Al) and η = 0.05, so ⁶³Cu has C_Q = 3.39 MHz and its NQR line at 1.70 MHz.", "By Löwdin's projections, Cu2's d orbitals hold 9.69 electrons, and dxy + dx²−y² − (dxz + dyz)/2 − dz² is 0.00, with z along the axis of Vzz; Cu3's d orbitals hold 9.69 electrons, and dxy + dx²−y² − (dxz + dyz)/2 − dz² is 0.00, with z along the axis of Vzz. These counts move charge from anions to cations, so they compare only between sites with like neighbours, and to about 0.03 electron. A positive imbalance makes Vzz more positive, but uneven p orbitals, which aren't counted, often outweigh it.", "Vzz at other sites: Fe +0.30, Al1 −2.56, Al2 −2.66, Al3 −2.45, Al4 +0.41, Al5 +4.39, Al6 +3.01.", "At another element's site that isn't called unsure, a coarser mesh of k-points may change the gradient by up to a quarter, or by 0.04 × 10²¹ V/m² where it is small."]}, "run_times": {"this_property": ["r²SCAN single point with electric field gradients, 2 runs (20 atoms, spin-polarised): 2.3 min (288 k-points) and 3.6 min (640 k-points) on 16 vCPUs (AMD EPYC).", "r²SCAN single point (20 atoms, 288 k-points, spin-polarised): 2.5 min on 16 vCPUs (AMD EPYC).", "Together these used 2.2 vCPU-hours."]}}